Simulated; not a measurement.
{"series": "O on Sb in AlSb", "what_changes": "the dopant's concentration, and with it the shape of its ordered array", "about": "These values are gathered from the members' own records, and the series may have further members that aren't given here. A pair of members is compared in the methods that have both. The methods disagree on it if two put it in opposite orders, each by more than any stated margin, and it's otherwise too close to tell if one is within that margin. Signs are counted likewise. A percentage is null where the mean size is within the margin. Agreement between methods doesn't show that they're right.", "quantities": [{"quantity": "free electrons for each dopant, with holes negative", "methods_and_checks": ["Plane-wave PAW calculations in VASP 6.6.1 (our patched build) of ordered supercells with the undoped lattice, on r²SCAN's structures (with rVV10 in a layered host), with no spin–orbit coupling. Our own script unfolds their bands onto the host's."], "members": [{"member": "1.56% of the Sb sites (2.7×10²⁰ cm⁻³)", "note": "It lowers its site's symmetry to the point group 3m. In r²SCAN, TASK and LAK it has a moment. In r²SCAN, TASK and LAK other states lie between the host's edges, so the cell's own gap is narrower.", "r²SCAN": 0.0, "TASK": 0.0, "LAK": 0.0}, {"member": "3.12% of the Sb sites (5.4×10²⁰ cm⁻³)", "note": "It lowers its site's symmetry to the point group 3m. In HSE06, r²SCAN, TASK and LAK it has a moment. In HSE06, r²SCAN, TASK and LAK other states lie between the host's edges, so the cell's own gap is narrower.", "HSE06": 0.0, "r²SCAN": 0.0, "TASK": 0.0, "LAK": 0.0}, {"member": "6.25% of the Sb sites (1.1×10²¹ cm⁻³)", "note": "It lowers its site's symmetry to the point group 3m. In HSE06, r²SCAN, TASK and LAK it has a moment. In TASK a band edge isn't well defined. In HSE06, r²SCAN and LAK other states lie between the host's edges, so the cell's own gap is narrower.", "HSE06": 0.0, "r²SCAN": 0.0, "TASK": 0.0, "LAK": 0.0}], "agreement": {"margin": 0.15, "all methods": {"on_each_member's_sign": {"agree": 0, "disagree": 0, "too_close_to_tell": 3}, "on_each_pair's_order": {"agree": 0, "disagree": 0, "too_close_to_tell": 3}}, "TASK against r²SCAN": {"on_each_member's_sign": {"agree": 0, "disagree": 0, "too_close_to_tell": 3}, "on_each_pair's_order": {"agree": 0, "disagree": 0, "too_close_to_tell": 3}, "mean_difference": 0.0, "mean_absolute_difference_as_percent_of_the_mean_size": null, "mean_absolute_difference_in_changes_between_members_as_percent_of_their_mean_size": null}, "LAK against r²SCAN": {"on_each_member's_sign": {"agree": 0, "disagree": 0, "too_close_to_tell": 3}, "on_each_pair's_order": {"agree": 0, "disagree": 0, "too_close_to_tell": 3}, "mean_difference": 0.0, "mean_absolute_difference_as_percent_of_the_mean_size": null, "mean_absolute_difference_in_changes_between_members_as_percent_of_their_mean_size": null}, "HSE06 against r²SCAN": {"on_each_member's_sign": {"agree": 0, "disagree": 0, "too_close_to_tell": 2}, "on_each_pair's_order": {"agree": 0, "disagree": 0, "too_close_to_tell": 1}, "mean_difference": 0.0, "mean_absolute_difference_as_percent_of_the_mean_size": null, "mean_absolute_difference_in_changes_between_members_as_percent_of_their_mean_size": null}}}, {"quantity": "the gap between the cell's own filled and empty bands, at the undoped lattice, in eV", "methods_and_checks": ["Plane-wave PAW calculations in VASP 6.6.1 (our patched build) of ordered supercells with the undoped lattice, on r²SCAN's structures (with rVV10 in a layered host), with no spin–orbit coupling. Our own script unfolds their bands onto the host's. It's over the k-points that were run, and counts the dopant's own bands. It's negative where they overlap, and isn't given where the carriers are clearly free or a band is partly filled."], "members": [{"member": "1.56% of the Sb sites (2.7×10²⁰ cm⁻³)", "note": "It lowers its site's symmetry to the point group 3m. In r²SCAN, TASK and LAK it has a moment. In r²SCAN, TASK and LAK other states lie between the host's edges, so the cell's own gap is narrower.", "r²SCAN": 0.24, "TASK": 0.858, "LAK": 0.445}, {"member": "3.12% of the Sb sites (5.4×10²⁰ cm⁻³)", "note": "It lowers its site's symmetry to the point group 3m. In HSE06, r²SCAN, TASK and LAK it has a moment. In HSE06, r²SCAN, TASK and LAK other states lie between the host's edges, so the cell's own gap is narrower.", "HSE06": 0.325, "r²SCAN": 0.177, "TASK": 0.818, "LAK": 0.39}, {"member": "6.25% of the Sb sites (1.1×10²¹ cm⁻³)", "note": "It lowers its site's symmetry to the point group 3m. In HSE06, r²SCAN, TASK and LAK it has a moment. In TASK a band edge isn't well defined. In HSE06, r²SCAN and LAK other states lie between the host's edges, so the cell's own gap is narrower.", "HSE06": 0.122, "r²SCAN": -0.005, "TASK": 0.635, "LAK": 0.234}], "agreement": {"margin": 0.01, "all methods": {"on_each_member's_sign": {"agree": 2, "disagree": 0, "too_close_to_tell": 1}, "on_each_pair's_order": {"agree": 3, "disagree": 0}}, "TASK against r²SCAN": {"on_each_member's_sign": {"agree": 2, "disagree": 0, "too_close_to_tell": 1}, "on_each_pair's_order": {"agree": 3, "disagree": 0}, "mean_difference": 0.633, "mean_absolute_difference_as_percent_of_the_mean_size": 450.0, "mean_absolute_difference_in_changes_between_members_as_percent_of_their_mean_size": 9.4}, "LAK against r²SCAN": {"on_each_member's_sign": {"agree": 2, "disagree": 0, "too_close_to_tell": 1}, "on_each_pair's_order": {"agree": 3, "disagree": 0}, "mean_difference": 0.219, "mean_absolute_difference_as_percent_of_the_mean_size": 155.7, "mean_absolute_difference_in_changes_between_members_as_percent_of_their_mean_size": 13.9}, "HSE06 against r²SCAN": {"on_each_member's_sign": {"agree": 1, "disagree": 0, "too_close_to_tell": 1}, "on_each_pair's_order": {"agree": 1, "disagree": 0}, "mean_difference": 0.138, "mean_absolute_difference_as_percent_of_the_mean_size": 151.1, "mean_absolute_difference_in_changes_between_members_as_percent_of_their_mean_size": 11.5}}}, {"quantity": "the change in the gap between the host's band edges, at the undoped lattice, in eV", "methods_and_checks": ["Plane-wave PAW calculations in VASP 6.6.1 (our patched build) of ordered supercells with the undoped lattice, on r²SCAN's structures (with rVV10 in a layered host), with no spin–orbit coupling. Our own script unfolds their bands onto the host's. None of these functionals has the carriers' dynamical screening, which narrows a real doped crystal's gap, and only the hybrid has part of their exchange. The gap's narrowing by carriers missed our check: for Si in β-Ga₂O₃ and Zn in GaAs, HSE06 gave only about 12% of that inferred from measurements, and the meta-GGAs about 5%. For 11 isovalent dopants in tetrahedral hosts and In₂O₃, HSE06's change of gap, with the lattice free, always had the measured sign, and a median error of 0.02 eV, or 18% (15 to 34% in the meta-GGAs). It missed our check on the differences between one host's dopants. The array's shape matters. For 147 dopants in two shapes of cell, scaled to one concentration, r²SCAN's change of gap differed by a median of 0.012 eV (28% of it), and for one in ten by over 0.04 eV, or more than its own size. The edges are the host's own, at Γ and at 0.88 of the way from Γ to X, and each is the mean of any states that the dopant splits, at one k-point of the cell. Its own states, a split-off one or another valley may lie further into the gap."], "members": [{"member": "1.56% of the Sb sites (2.7×10²⁰ cm⁻³)", "note": "It lowers its site's symmetry to the point group 3m. In r²SCAN, TASK and LAK it has a moment. In r²SCAN, TASK and LAK other states lie between the host's edges, so the cell's own gap is narrower.", "r²SCAN": 0.018, "TASK": 0.018, "LAK": 0.032}, {"member": "3.12% of the Sb sites (5.4×10²⁰ cm⁻³)", "note": "It lowers its site's symmetry to the point group 3m. In HSE06, r²SCAN, TASK and LAK it has a moment. In HSE06, r²SCAN, TASK and LAK other states lie between the host's edges, so the cell's own gap is narrower.", "HSE06": 0.06, "r²SCAN": 0.042, "TASK": 0.043, "LAK": 0.065}, {"member": "6.25% of the Sb sites (1.1×10²¹ cm⁻³)", "note": "It lowers its site's symmetry to the point group 3m. In HSE06, r²SCAN, TASK and LAK it has a moment. In TASK a band edge isn't well defined. In HSE06, r²SCAN and LAK other states lie between the host's edges, so the cell's own gap is narrower.", "HSE06": 0.082, "r²SCAN": 0.087, "LAK": 0.094}], "agreement": {"margin": 0.01, "all methods": {"on_each_member's_sign": {"agree": 3, "disagree": 0}, "on_each_pair's_order": {"agree": 3, "disagree": 0}}, "LAK against r²SCAN": {"on_each_member's_sign": {"agree": 3, "disagree": 0}, "on_each_pair's_order": {"agree": 3, "disagree": 0}, "mean_difference": 0.0147, "mean_absolute_difference_as_percent_of_the_mean_size": 29.9, "mean_absolute_difference_in_changes_between_members_as_percent_of_their_mean_size": 23.2}, "TASK against r²SCAN": {"on_each_member's_sign": {"agree": 2, "disagree": 0}, "on_each_pair's_order": {"agree": 1, "disagree": 0}, "mean_difference": 0.0005, "mean_absolute_difference_as_percent_of_the_mean_size": 1.7, "mean_absolute_difference_in_changes_between_members_as_percent_of_their_mean_size": 4.2}, "HSE06 against r²SCAN": {"on_each_member's_sign": {"agree": 2, "disagree": 0}, "on_each_pair's_order": {"agree": 1, "disagree": 0}, "mean_difference": 0.0065, "mean_absolute_difference_as_percent_of_the_mean_size": 17.8, "mean_absolute_difference_in_changes_between_members_as_percent_of_their_mean_size": 51.1}}}, {"quantity": "the change in the gap once the lattice is free, in eV", "methods_and_checks": ["Plane-wave PAW calculations in VASP 6.6.1 (our patched build) of ordered supercells with the undoped lattice, on r²SCAN's structures (with rVV10 in a layered host), with no spin–orbit coupling. Our own script unfolds their bands onto the host's. None of these functionals has the carriers' dynamical screening, which narrows a real doped crystal's gap, and only the hybrid has part of their exchange. The gap's narrowing by carriers missed our check: for Si in β-Ga₂O₃ and Zn in GaAs, HSE06 gave only about 12% of that inferred from measurements, and the meta-GGAs about 5%. For 11 isovalent dopants in tetrahedral hosts and In₂O₃, HSE06's change of gap, with the lattice free, always had the measured sign, and a median error of 0.02 eV, or 18% (15 to 34% in the meta-GGAs). It missed our check on the differences between one host's dopants. The array's shape matters. For 147 dopants in two shapes of cell, scaled to one concentration, r²SCAN's change of gap differed by a median of 0.012 eV (28% of it), and for one in ten by over 0.04 eV, or more than its own size. The edges are the host's own, at Γ and at 0.88 of the way from Γ to X, and each is the mean of any states that the dopant splits, at one k-point of the cell. Its own states, a split-off one or another valley may lie further into the gap. To that is added the undoped host's change of gap, in r²SCAN, under the strain that would free the doped cell."], "members": [{"member": "1.56% of the Sb sites (2.7×10²⁰ cm⁻³)", "note": "It lowers its site's symmetry to the point group 3m. In r²SCAN, TASK and LAK it has a moment. In r²SCAN, TASK and LAK other states lie between the host's edges, so the cell's own gap is narrower.", "r²SCAN": 0.005, "TASK": 0.005, "LAK": 0.018}, {"member": "3.12% of the Sb sites (5.4×10²⁰ cm⁻³)", "note": "It lowers its site's symmetry to the point group 3m. In HSE06, r²SCAN, TASK and LAK it has a moment. In HSE06, r²SCAN, TASK and LAK other states lie between the host's edges, so the cell's own gap is narrower.", "HSE06": 0.033, "r²SCAN": 0.016, "TASK": 0.016, "LAK": 0.038}, {"member": "6.25% of the Sb sites (1.1×10²¹ cm⁻³)", "note": "It lowers its site's symmetry to the point group 3m. In HSE06, r²SCAN, TASK and LAK it has a moment. In TASK a band edge isn't well defined. In HSE06, r²SCAN and LAK other states lie between the host's edges, so the cell's own gap is narrower.", "HSE06": 0.028, "r²SCAN": 0.033, "LAK": 0.04}], "agreement": {"margin": 0.01, "all methods": {"on_each_member's_sign": {"agree": 2, "disagree": 0, "too_close_to_tell": 1}, "on_each_pair's_order": {"agree": 2, "disagree": 0, "too_close_to_tell": 1}}, "LAK against r²SCAN": {"on_each_member's_sign": {"agree": 2, "disagree": 0, "too_close_to_tell": 1}, "on_each_pair's_order": {"agree": 2, "disagree": 0, "too_close_to_tell": 1}, "mean_difference": 0.014, "mean_absolute_difference_as_percent_of_the_mean_size": 77.8, "mean_absolute_difference_in_changes_between_members_as_percent_of_their_mean_size": 53.6}, "TASK against r²SCAN": {"on_each_member's_sign": {"agree": 1, "disagree": 0, "too_close_to_tell": 1}, "on_each_pair's_order": {"agree": 1, "disagree": 0}, "mean_difference": 0.0, "mean_absolute_difference_as_percent_of_the_mean_size": 0.0, "mean_absolute_difference_in_changes_between_members_as_percent_of_their_mean_size": 0.0}, "HSE06 against r²SCAN": {"on_each_member's_sign": {"agree": 2, "disagree": 0}, "on_each_pair's_order": {"agree": 0, "disagree": 0, "too_close_to_tell": 1}, "mean_difference": 0.006, "mean_absolute_difference_as_percent_of_the_mean_size": 44.9, "mean_absolute_difference_in_changes_between_members_as_percent_of_their_mean_size": 129.4}}}, {"quantity": "the lattice's mean linear strain over the dopants' density, in Å³", "methods_and_checks": ["r²SCAN in VASP 6.6.1 (our patched build): the stress of an ordered supercell, relaxed at the undoped lattice, over the host's stiffness. Against measured lattices, for 17 dopants in Si, Ge, diamond, GaAs, GaSb and two oxides, the median error in the strain over the dopants' density was 0.25 Å³, or 9%, with every sign right, which passed our check. In those oxides, Nb's in SrTiO₃ was 1% too large, and Sn's in In₂O₃ 37% too small. It has no layered host."], "members": [{"member": "1.56% of the Sb sites (2.7×10²⁰ cm⁻³)", "note": "It lowers its site's symmetry to the point group 3m. In r²SCAN, TASK and LAK it has a moment. In r²SCAN, TASK and LAK other states lie between the host's edges, so the cell's own gap is narrower.", "r²SCAN": -12.22}, {"member": "3.12% of the Sb sites (5.4×10²⁰ cm⁻³)", "note": "It lowers its site's symmetry to the point group 3m. In HSE06, r²SCAN, TASK and LAK it has a moment. In HSE06, r²SCAN, TASK and LAK other states lie between the host's edges, so the cell's own gap is narrower.", "r²SCAN": -12.17}, {"member": "6.25% of the Sb sites (1.1×10²¹ cm⁻³)", "note": "It lowers its site's symmetry to the point group 3m. In HSE06, r²SCAN, TASK and LAK it has a moment. In TASK a band edge isn't well defined. In HSE06, r²SCAN and LAK other states lie between the host's edges, so the cell's own gap is narrower.", "r²SCAN": -12.15}]}]}